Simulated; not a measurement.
{"formula": "Na2BCl5", "space_group": "Cm", "property": "effective masses", "method": {"name": "r²SCAN+rVV10 without spin–orbit coupling or phonons, as the bare bands' conductivity masses, averaged over each edge's carriers at 300 K", "program": "The DFT code and BoltzTraP2 26.3.1"}, "notes": ["A carrier's mass is the harmonic mean over directions.", "The distance to the next band is the least at one k-point, among the states within 0.1 eV of the edge.", "A density-of-states mass gives the effective density of states at 300 K, and can lie under the conductivity mass where a band isn't parabolic.", "Coordinates of k are in the reciprocal axes of the conventional cell.", "The remaining notes are on the crystal's structure and ground state.", "The gap of a halide in r²SCAN+rVV10 is typically 25 to 35% too narrow, by our tests."], "caution": "Some of these results are doubtful; see the notes after them.", "structure": {"cell": {"a": 7.438, "b": 7.431, "c": 7.531, "beta": 89.68}, "sites": [["Na", "4b", 0, 0.2459, 0], ["B", "2a", 0.0039, 0, 0.4865], ["Cl", "2a", 0.1622, 0, 0.6563], ["Cl", "2a", 0.2538, 0, 0.0946], ["Cl", "2a", 0.7447, 0, 0.9082], ["Cl", "4b", 0.4227, 0.2969, 0.4048]], "relaxed_in": "r²SCAN+rVV10", "starting_structure": "a calculated one from the Alexandria database"}, "values": {"electron_mass_mₑ": 13, "electron_masses_by_direction_mₑ": {"at 4° from c": 9.4, "along b": 11, "at 4° from the normal to the bc plane": 28}, "electron_density_of_states_mass_mₑ": 11, "effective_density_of_conduction_states_at_300_K_per_cm3": 9.8e+20, "conduction_bottom_at": "near k = (0.54, 0, 0.17)", "distance_to_the_next_conduction_band_eV": 1.15, "hole_mass_mₑ": 11, "hole_masses_by_direction_mₑ": {"at 20° from the normal to the bc plane": 8.6, "at 20° from c": 12, "along b": 14}, "hole_density_of_states_mass_mₑ": 13, "effective_density_of_valence_states_at_300_K_per_cm3": 1.2e+21, "valence_top_at": "zone-boundary point k = (0.5, 0.5, 0)", "distance_to_the_next_valence_band_eV": 0.0}, "ground_state": {"method": "r²SCAN+rVV10", "program": "dft", "energy_above_hull_meV_per_atom": 91, "magnetic_order": "none"}, "notes_on_the_results": {"notes": ["The remaining notes are on the crystal's structure and ground state.", "The crystal's strongest bonds, judged by their lengths, formed layers before its relaxation, and now form a three-dimensional network."], "on_the_method": {"known_error": "We have no test on bands as narrow as its electrons' and holes', whose masses depend strongly on the functional, and whose real carriers often hop as small polarons."}}, "run_times": {"this_property": ["r²SCAN+rVV10 single point with band energies, 2 runs (8 atoms, 45 k-points): 9 s (bands at 1 k-point) and 23 s (bands at 78 k-points) on 4 vCPUs (Intel Xeon).", "r²SCAN+rVV10 single point with band energies, 4 runs (8 atoms, 45 k-points): from 8 s (bands at 299 k-points) to 16 s (bands at 320 k-points) on 16 vCPUs, summing to 49 s.", "BoltzTraP2, band interpolation and Boltzmann transport (8 atoms, 5 bands, 530 irreducible k-points): 8 s on 4 vCPUs (AMD EPYC).", "Together these used 16 vCPU-minutes."]}}